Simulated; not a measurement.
{"formula": "NbNiSi", "space_group": "Pnma", "property": "relaxed structure and formation energy", "method": {"name": "r²SCAN", "program": "dft", "known_error": "On alloys and other crystals with few anions or none in our tests, it missed measured formation enthalpies by 0.05 eV per atom and volumes by 1.5% on average."}, "notes": ["A learned potential took the relaxation's first steps, and DFT finished it. No distortion of lower symmetry was looked for, except any that an order of spins or orbitals brings, so the crystal may be unstable against one.", "The hull is built from a list of measured and predicted phases of these elements, in the same method. Most of those were relaxed by a learned potential and then loosely by DFT, which in a few left the potential's cell as it was.", "In our tests the cohesive energies of 22 transition metals missed by 0.4 eV per atom on average, and a compound carries its elements' errors in proportion.", "The states at the Fermi level are averaged over about 0.1 eV.", "The formation energy is relative to bcc Nb, ferromagnetic fcc Ni and diamond Si."], "structure": {"cell": {"a": 6.214, "b": 3.669, "c": 7.049}, "sites": [["Nb", "4c", 0.0187, 0.25, 0.1761], ["Ni", "4c", 0.152, 0.25, 0.5671], ["Si", "4c", 0.2809, 0.25, 0.8832]], "relaxed_in": "r²SCAN", "before_relaxation": {"source": "a calculated one from the Materials Project", "space_group": "Pnma", "cell": {"a": 6.241, "b": 3.693, "c": 7.079}, "sites": [["Nb", "4c", 0.0189, 0.25, 0.1764], ["Ni", "4c", 0.1546, 0.25, 0.5674], ["Si", "4c", 0.2806, 0.25, 0.883]]}}, "values": {"formation_energy_eV_per_atom": -0.756, "energy_above_hull_meV_per_atom": 0, "cohesive_energy_eV_per_atom": 6.01, "band_gap_eV": 0.0, "states_at_fermi_level_per_eV_per_atom": 0.61, "unenhanced_sommerfeld_coefficient_mJ_per_K2_per_mol_of_atoms": 1.43, "density_g_per_cm3": 7.43, "volume_Å3_per_atom": 13.39, "magnetic_order": "none", "dimensions_of_bonding": 3, "is_polar": false, "nearest_neighbours_Å": {"Ni–Si": 2.28, "Nb–Si": 2.63}, "neighbours": {"Nb": "5 Si (1 at 2.63 and 4 at 2.65 Å), 6 Ni (2 at 2.79, 3 at 2.85 and 1 at 2.88 Å) and 4 Nb (2 at 3.10 and 2 at 3.28 Å)", "Ni": "4 Si (2 at 2.28, 1 at 2.33 and 1 at 2.37 Å), 6 Nb (2 at 2.79, 3 at 2.85 and 1 at 2.88 Å) and 2 Ni at 2.80 Å [distorted cuboctahedron]", "Si": "4 Ni (2 at 2.28, 1 at 2.33 and 1 at 2.37 Å) and 5 Nb (1 at 2.63 and 4 at 2.65 Å)"}, "shortest_distances_of_other_pairs_Å": {"Si–Si": 3.63}, "lowest_mixture_of_other_formulas": [{"formula": "Nb3Ni2Si3", "space_group": "Cmcm", "share_of_atoms": 0.645, "formation_energy_eV_per_atom": -0.749, "structure_is_from": "our own calculations"}, {"formula": "Nb6Ni16Si7", "space_group": "Fm-3m", "share_of_atoms": 0.312, "formation_energy_eV_per_atom": -0.619, "structure_is_from": "the Materials Project"}, {"formula": "Nb5Si3", "space_group": "I4/mcm", "share_of_atoms": 0.043, "formation_energy_eV_per_atom": -0.738, "structure_is_from": "the Materials Project"}], "energy_above_that_mixture_meV_per_atom": -47}, "notes_on_the_results": {"notes": ["Learned potentials relaxed some other structures of this formula and put them higher, and DFT didn't calculate them. The nearest is in space group P-62m, and is estimated to lie about 95 meV per atom higher.", "The relaxed crystal is itself among the listed phases, one from the Materials Project, and the Materials Project or the COD lists a sample in its space group.", "No lower state came from starting with parallel or opposed spins."]}, "run_times": {"relaxation_and_ground_state": ["r²SCAN single point, 10 runs: from 9 s (12 atoms, 240 k-points, light settings) to 3.0 min (12 atoms, 224 k-points, spin-polarised, light settings) on 4 vCPUs, summing to 15 min.", "r²SCAN single point, 2 runs (spin-polarised, light settings): 17 s (12 atoms, 224 k-points) and 25 s (24 atoms, 120 k-points) on 16 vCPUs.", "r²SCAN relaxation (12 atoms, 240 k-points, 7 steps): 2.0 min on 4 vCPUs (Intel Xeon 6975P-C).", "r²SCAN single point with band energies (12 atoms, 280 k-points, bands at 254 k-points): 30 s on 16 vCPUs (AMD EPYC).", "Together these used 88 vCPU-minutes."]}}